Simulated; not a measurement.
{"formula": "CaO", "space_group": "Fm-3m", "property": "sound speeds, the Debye temperature, and rough estimates of the thermal conductivity", "method": {"name": "Christoffel's equation for sound, starting from the crystal as relaxed in RPBE", "program": "dft", "run_in": "RPBE", "by_quantity": ["Debye temperature, longitudinal speed of sound, transverse speed of sound: RPBE, from the elastic constants"], "in_general": "The elastic constants, from strained cells in the ground state's own method, give the speeds and the Debye temperature. Cahill's model gives the conductivity of a glass, and Slack's formula a rough one for the crystal, with no scattering calculated and the anharmonicity guessed from Poisson's ratio. In our test on 51 measured crystals, with r²SCAN's elastic constants, Slack's was typically off by a factor of 2.6, either way. The ground state's own program gives the stresses. Our own scripts fit the elastic constants to them, and apply the published formulas."}, "structure": {"cell": {"a": 4.889}, "sites": [["Ca", "4a", 0, 0, 0], ["O", "4b", 0.5, 0.5, 0.5]], "relaxed_in": "RPBE", "starting_structure": "a measured one from the Crystallography Open Database"}, "values": {"longitudinal_sound_speed_of_a_polycrystal_in_km/s": 7.63, "shear_sound_speed_of_a_polycrystal_in_km/s": 4.62, "Debye_mean_of_the_sound_speeds_in_km/s": 5.1, "highest_sound_speed_in_any_direction_in_km/s": 7.78, "lowest_sound_speed_in_any_direction_in_km/s": 4.35, "acoustic_impedance_of_a_polycrystal_in_MRayl": 24.3, "Debye_temperature_from_the_elastic_constants_in_K": 621, "least_lattice_thermal_conductivity_at_300_K_by_Cahill's_model_in_W/(m_K)": 1.24, "lattice_thermal_conductivity_at_300_K_by_Slack's_formula_in_W/(m_K)": 63.9}, "notes_on_the_results": {"notes": ["Sound, from the elastic constants by the DFT code's RPBE: in a polycrystal 7.63 km/s lengthwise and 4.62 in shear, from a bulk modulus of 94.9 GPa, a shear modulus of 67.9 GPa and a density of 3.19 g/cm³. Its acoustic impedance is 24.3 MRayl.", "The three waves' speeds in km/s are 7.42, 4.81 and 4.81 along a. Over all directions they range from 4.35 to 7.78.", "Debye temperature: 621 K, from a mean speed of 5.10 km/s, which is over the single crystal's directions and weights the slowest waves most.", "Cahill's model gives 1.24 W/(m K) at 300 K for the conductivity that its lattice would have as a glass, which is roughly the least that it could have.", "Slack's formula gives 64 W/(m K) at 300 K, for 2 atoms in the primitive cell and a Grüneisen parameter of 1.33, which is only guessed from Poisson's ratio, 0.21. No scattering of phonons was calculated."]}, "run_times": {"this_calculation": ["RPBE relaxation in a fixed cell for the elastic constants, 2 runs (2 atoms, 9×9×9 k-mesh, 1 step): 1 to 4 s each on 4 vCPUs (Intel Xeon)."]}}